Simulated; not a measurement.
{"formula": "La5Pb3", "space_group": "P6_3/mcm", "property": "surface energy and work function", "of": {"face": "(0 0 0 1)", "termination": "half a plane of La, with La3Pb3 at 1.74 Å beneath it as cut"}, "method": {"name": "r²SCAN on a slab", "program": "dft", "known_error": "In our r²SCAN tests on four faces of Fe and Ni, work functions were 0.25 to 1.0 eV too low, and Fe's mean surface energy matched measurement; other magnets' are untested."}, "notes": ["The slab was started in the crystal's magnetic order, and no other was tried at the face.", "The surface stress is rough: in our test on one face of a metal, it went from 0.8 to 1.9 N/m with the mesh and the thickness.", "The moments are sizes, for each element's outermost atoms, however deep those lie. Each is within a sphere whose radius is about 0.4 of its atom's shortest bond, so a change in that bond at the face changes the value by that alone.", "The cut leaves half of one plane on each side, and a face that ends in a whole plane can have very different values.", "The cut breaks 14.7 La–Pb (3.49 to 3.68 Å) and 9.8 La–La (3.48 to 4.04 Å) bonds per nm², for the two new faces together.", "The slab is bare and stoichiometric. A learned potential (PET-OMat) chose its cut and starting positions, from which r²SCAN relaxed it. A reconstruction may have been missed, and no other thickness was tried.", "The values leave out spin–orbit coupling.", "The remaining notes are on the crystal's structure and ground state.", "r²SCAN can give a metal moments that are too large, or that the real one lacks, and can choose the wrong order."], "values": {"surface_energy_J_per_m2": 0.73, "work_function_eV": 2.66, "tensile_surface_stress_averaged_over_directions_N_per_m": 0.3, "outer_atoms_move_out_from_slab_middle_A": {"La": -0.21}, "moment_within_spheres_of_topmost_atoms_μB": {"La": 0.32}, "their_moment_within_spheres_in_the_crystal_μB": {"La": 0.36}}, "structure": {"cell": {"a": 9.717, "c": 6.962}, "sites": [["La", "4d", "1/3", "2/3", 0], ["La", "6g", 0.2611, 0, 0.25], ["Pb", "6g", 0.6175, 0, 0.25]], "relaxed_in": "r²SCAN", "starting_structure": "a calculated one from the Materials Project", "slab": {"atoms": 32, "thickness_A": 13.9, "surface_cell": {"a": 9.72, "b": 9.72, "gamma": 120.0}}}, "ground_state": {"method": "r²SCAN", "program": "dft", "energy_above_hull_meV_per_atom": 0, "magnetic_order": "ferromagnetic"}, "notes_on_the_results": {"notes": ["Another cut of this face gives 0.74 J/m², as the mean of its two sides."]}, "run_times": {"this_property": ["The learned potential PET-OMat, first guess at the structure, which DFT may not use (16 atoms): 17 s on 4 vCPUs (AMD EPYC).", "The learned potential PET-OMat, screening and relaxations of candidate slabs, 3 runs (at most 96 atoms): from 68 s (1 face) to 4.2 min (12 faces) on 16 vCPUs (AMD EPYC), summing to 6.7 min.", "r²SCAN relaxation in a fixed cell, 5 runs (32 atoms, spin-polarised, cell with vacuum): from 2.6 min to 6.2 min (both of those: 16 k-points, 5 steps) on 16 vCPUs (Intel Xeon), summing to 21 min.", "r²SCAN single point, 8 runs (spin-polarised): from 50 s (16 atoms, 360 k-points) to 5.3 min (32 atoms, 48 k-points, cell with vacuum) on 16 vCPUs, summing to 25 min.", "Together these used 14 vCPU-hours.", "These runs were for 5 cuts of its faces together."]}}